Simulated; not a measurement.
{"material": "amorphous SiO₂/largely crystalline HfO₂ with an oxide layer of 50% Ge and 50% Tl", "family": "dipole layers between amorphous silica and largely crystalline hafnia", "design": {"dopant": "Tl", "codopant": "Ge", "share": 50}, "added_cations_1e14_per_cm2": {"Ge": 3.63, "Tl": 3.63}, "method": "Learned potentials made this structure. NEP89 quenched the two films, and PET-MAD relaxed them, and then, with every mass set to 25 u, melted the middle of the stack at 5000 K, held it at 3200 K for 4.5 ps, cooled it to 1400 K in 9 ps and then to 100 K, and relaxed it. r²SCAN at 500 eV (PAW, Γ point, dipole correction) then relaxed it for up to 12 steps, towards 0.12 eV/Å. Atoms tagged 0 stayed where the potentials put them, and those tagged 2 moved as one body. The undoped stacks' and crystalline oxides' values were calculated beforehand in the DFT code, with the same PAW files. A threshold shift is the vacuum step of a blank, which is the same stack with a layer of HfO₂, less this stack's.", "check_against_measurements": "This method missed its check: for six elements, differences between mean shifts were 0.32 V off, where 0.25 was allowed and predicting no change gives 0.44. That supports a large change's direction, and not its size. The other quantities are unchecked. No measured shift was compared for Ge. No measured shift was compared for Tl.", "limits": "There is no silicon channel, gate metal or fixed charge, and the layer was put at the interface by hand. The potentials have no explicit long-range electrostatics. PET-MAD's energies favour large dipoles more than r²SCAN's do, so it probably exaggerates differences between layers. The slab's free faces can set its gap. The melt's height is fixed by an assumed volume for each oxide, which the added thickness mostly repeats.", "note": "This is one small glass. Its step scatters from glass to glass by 0.6 to 1.2 V, depending on the layer, so only the mean of many is a prediction. A state's shares are as the DFT code divides it among the atoms, and another division would give other shares.", "zero_of_the_shifts": "The blank only adds HfO₂ to HfO₂, which should shift nothing, yet its vacuum step lies 0.26 ± 0.05 V from that of the stack with no layer, for an unknown cause. So the zero of these shifts is unsure by about that much, and those from the blank were mostly more negative than the measured ones.", "threshold_shift_of_all_cells_V": {"mean": -0.809, "standard_error": 0.084, "cells": 128, "mean_from_the_stack_with_no_layer": -0.544}, "r2SCAN": {"vacuum_step_hafnia_less_silica_eV": -0.104, "slab_gap_eV": 3.444, "highest_filled_state_shares": {"Si": 0.0, "O": 0.58, "Hf": 0.01, "Tl": 0.38, "Ge": 0.02}, "lowest_empty_state_shares": {"Si": 0.03, "O": 0.5, "Hf": 0.05, "Tl": 0.25, "Ge": 0.17}, "threshold_shift_V": -1.737, "largest_force_left_eV_per_angstrom": 0.104, "dopants": {"Ge": {"effective_coordination_number": 3.9, "oxygen_bond_angstrom": 1.762, "share_of_its_oxygens_on_Si": 0.14, "share_of_its_oxygens_on_Hf": 0.57}, "Tl": {"effective_coordination_number": 3.36, "oxygen_bond_angstrom": 2.599, "share_of_its_oxygens_on_Si": 0.23, "share_of_its_oxygens_on_Hf": 0.62}}, "Si_O_Si_bridges": 47, "oxygens_on_one_Si": 2, "O_O_bonds": 0}, "structure_from_the_learned_potentials": {"cell_angstrom": [10.5, 10.5, 29.0], "elements": "Si O O O O Si Si O O O Si O Si O O Si Si O Si Si O O O O O O O Si O O Si O O O O O O O Si O Si Si O O Si O Si O O O O Si O O O O Si O O O Si O O Si O O Si O O Si Si Si O O O O Hf O O Hf Hf O O O O O Hf O O O O O Hf O O O Hf O O O O O O Hf O O Hf Hf Hf O O O O O Hf O O Hf Hf Hf O O Hf O O Hf O O O O Hf Hf O O Hf O Hf O Hf Hf O Hf Hf O Tl Ge O O Ge O Ge Ge O O O Tl O O Tl Tl O O", "tags": "111110100100100011010101010011010011110010011010100100100001111001011011112111211211121112121122212211112122121221111112222221212122112222122222111111111111111111", "positions_angstrom": [[8.75, 2.946, 12.355], [6.79, 6.789, 15.96], [2.753, 8.531, 10.867], [8.571, 9.586, 12.542], [0.965, 5.222, 12.638], [1.683, 9.349, 5.805], [9.209, 6.738, 9.561], [3.358, 4.165, 8.401], [4.925, 0.256, 5.563], [8.417, 7.808, 10.55], [9.61, 0.079, 5.989], [5.833, 0.377, 8.029], [3.272, 1.92, 11.33], [0.012, 7.313, 8.681], [5.95, 8.423, 5.233], [5.747, 9.278, 8.299], [8.118, 1.956, 9.864], [3.472, 5.024, 12.246], [7.364, 8.308, 6.077], [6.036, 2.945, 11.606], [2.105, 6.207, 7.648], [5.4, 5.706, 13.83], [8.967, 1.576, 5.811], [8.885, 3.094, 10.739], [4.511, 8.769, 7.354], [5.261, 8.842, 9.784], [7.072, 8.589, 7.661], [4.584, 9.181, 5.76], [8.827, 0.571, 10.399], [2.849, 0.434, 11.768], [1.116, 0.447, 8.11], [5.875, 4.559, 11.444], [8.209, 4.13, 6.502], [3.106, 8.949, 5.082], [8.95, 3.06, 18.339], [4.902, 7.124, 11.68], [4.642, 2.3, 12.11], [7.186, 2.67, 12.738], [8.014, 2.541, 6.734], [8.266, 6.064, 8.402], [8.38, 7.999, 12.21], [0.682, 6.831, 7.277], [0.907, 7.991, 6.198], [0.469, 9.913, 11.833], [4.16, 7.804, 10.419], [1.533, 2.036, 8.095], [9.528, 0.184, 11.838], [8.243, 2.182, 8.305], [1.743, 5.088, 10.196], [2.145, 10.183, 7.117], [6.48, 2.259, 6.326], [1.875, 9.888, 11.007], [10.131, 0.107, 7.547], [10.202, 5.732, 6.621], [9.572, 1.572, 12.733], [7.892, 6.78, 5.908], [8.597, 5.654, 6.852], [3.987, 2.076, 7.135], [8.492, 9.428, 5.67], [9.694, 5.627, 10.645], [2.063, 4.557, 11.696], [3.806, 6.555, 9.465], [6.544, 2.159, 10.275], [5.31, 1.259, 6.767], [0.48, 10.253, 5.111], [3.562, 1.95, 9.745], [3.064, 2.584, 8.333], [1.375, 10.387, 9.574], [7.123, 7.573, 13.084], [2.675, 5.5, 8.968], [4.951, 5.626, 12.28], [9.954, 5.597, 12.251], [2.049, 8.244, 18.247], [5.412, 8.262, 18.252], [1.953, 9.314, 22.104], [2.037, 0.212, 18.274], [7.128, 9.496, 18.485], [7.262, 5.439, 20.209], [8.952, 9.314, 22.103], [3.735, 9.39, 18.682], [1.97, 6.854, 19.789], [3.704, 8.988, 23.917], [3.74, 5.477, 20.244], [8.798, 5.639, 18.07], [5.418, 0.231, 18.23], [1.949, 1.342, 21.903], [0.217, 4.167, 18.542], [1.943, 5.406, 18.433], [5.476, 2.968, 18.155], [5.452, 4.063, 22.103], [7.156, 0.189, 20.208], [8.953, 4.066, 22.106], [5.473, 6.846, 19.777], [3.723, 0.193, 20.256], [3.702, 1.295, 23.857], [0.202, 6.548, 23.867], [3.704, 10.427, 22.386], [0.193, 7.985, 19.963], [7.203, 6.546, 23.862], [1.954, 4.066, 22.101], [0.045, 5.455, 20.191], [0.274, 0.202, 20.243], [3.724, 7.982, 20.124], [5.448, 1.592, 19.749], [0.205, 3.736, 23.916], [7.245, 7.999, 19.942], [5.452, 7.842, 23.493], [0.202, 10.429, 22.387], [7.135, 4.112, 18.556], [7.201, 3.736, 23.918], [3.696, 2.734, 19.943], [0.202, 8.99, 23.916], [8.95, 1.342, 21.906], [1.876, 1.881, 15.228], [3.76, 4.248, 18.515], [7.169, 2.698, 20.039], [8.993, 0.245, 18.368], [8.968, 1.609, 19.811], [8.949, 6.868, 19.787], [8.952, 7.842, 23.494], [8.954, 6.594, 21.909], [3.704, 6.546, 23.865], [5.452, 2.591, 23.492], [5.45, 1.341, 21.906], [0.202, 1.296, 23.859], [1.983, 1.575, 19.78], [7.201, 8.988, 23.917], [8.992, 8.227, 18.125], [5.45, 6.589, 21.909], [7.614, 9.455, 16.32], [8.953, 2.591, 23.492], [1.952, 7.843, 23.497], [9.402, 6.934, 15.639], [0.276, 2.716, 20.001], [0.203, 5.181, 22.394], [5.454, 9.313, 22.101], [3.704, 5.18, 22.391], [7.203, 1.295, 23.863], [0.33, 9.497, 18.547], [7.203, 5.178, 22.391], [1.951, 6.594, 21.912], [1.953, 2.591, 23.489], [7.204, 10.429, 22.39], [3.702, 3.737, 23.917], [6.155, 0.031, 14.595], [6.013, 7.259, 14.464], [0.059, 9.487, 16.4], [4.936, 8.543, 14.669], [1.91, 3.217, 16.261], [7.553, 4.205, 16.346], [9.104, 8.548, 16.333], [8.209, 5.806, 16.32], [0.345, 4.023, 16.455], [1.928, 2.882, 18.112], [5.463, 5.457, 18.315], [9.297, 1.906, 15.889], [2.061, 2.937, 11.691], [9.61, 7.079, 12.768], [2.213, 10.016, 15.06], [5.35, 3.294, 15.256], [3.38, 4.172, 16.433], [9.136, 4.376, 12.985]]}, "structure_after_r2SCAN": {"cell_angstrom": [10.5, 10.5, 29.0], "elements": "Si O O O O Si Si O O O Si O Si O O Si Si O Si Si O O O O O O O Si O O Si O O O O O O O Si O Si Si O O Si O Si O O O O Si O O O O Si O O O Si O O Si O O Si O O Si Si Si O O O O Hf O O Hf Hf O O O O O Hf O O O O O Hf O O O Hf O O O O O O Hf O O Hf Hf Hf O O O O O Hf O O Hf Hf Hf O O Hf O O Hf O O O O Hf Hf O O Hf O Hf O Hf Hf O Hf Hf O Tl Ge O O Ge O Ge Ge O O O Tl O O Tl Tl O O", "tags": "111110100100100011010101010011010011110010011010100100100001111001011011112111211211121112121122212211112122121221111112222221212122112222122222111111111111111111", "positions_angstrom": [[8.784, 2.93, 12.352], [6.886, 6.729, 15.951], [2.775, 8.516, 10.86], [8.592, 9.572, 12.532], [0.997, 5.219, 12.632], [1.683, 9.349, 5.805], [9.216, 6.73, 9.564], [3.358, 4.165, 8.401], [4.925, 0.256, 5.563], [8.436, 7.8, 10.547], [9.61, 0.079, 5.989], [5.833, 0.377, 8.029], [3.297, 1.912, 11.328], [0.012, 7.313, 8.681], [5.95, 8.423, 5.233], [5.747, 9.278, 8.299], [8.141, 1.937, 9.867], [3.511, 5.016, 12.22], [7.364, 8.308, 6.077], [6.067, 2.92, 11.614], [2.105, 6.207, 7.648], [5.448, 5.679, 13.817], [8.967, 1.576, 5.811], [8.907, 3.078, 10.733], [4.511, 8.769, 7.354], [5.27, 8.836, 9.779], [7.072, 8.589, 7.661], [4.584, 9.181, 5.76], [8.867, 0.555, 10.382], [2.867, 0.425, 11.748], [1.116, 0.447, 8.11], [5.906, 4.532, 11.429], [8.209, 4.13, 6.502], [3.106, 8.949, 5.082], [9.099, 3.077, 18.363], [4.944, 7.101, 11.658], [4.668, 2.28, 12.107], [7.222, 2.656, 12.736], [8.014, 2.541, 6.734], [8.266, 6.064, 8.402], [8.416, 7.984, 12.21], [0.682, 6.831, 7.277], [0.907, 7.991, 6.198], [0.488, 9.888, 11.814], [4.181, 7.786, 10.419], [1.533, 2.036, 8.095], [9.552, 0.166, 11.831], [8.243, 2.182, 8.305], [1.751, 5.088, 10.197], [2.145, 10.183, 7.117], [6.48, 2.259, 6.326], [1.895, 9.873, 11.0], [10.131, 0.107, 7.547], [10.202, 5.732, 6.621], [9.608, 1.556, 12.713], [7.892, 6.78, 5.908], [8.597, 5.654, 6.852], [3.987, 2.076, 7.135], [8.492, 9.428, 5.67], [9.707, 5.612, 10.637], [2.095, 4.552, 11.695], [3.816, 6.55, 9.451], [6.573, 2.121, 10.289], [5.31, 1.259, 6.767], [0.48, 10.253, 5.111], [3.575, 1.949, 9.738], [3.064, 2.584, 8.333], [1.396, 10.372, 9.561], [7.169, 7.52, 13.071], [2.675, 5.5, 8.968], [4.997, 5.608, 12.275], [9.985, 5.59, 12.245], [2.197, 8.258, 18.264], [5.553, 8.278, 18.27], [2.103, 9.355, 22.115], [2.182, 0.233, 18.272], [7.27, 9.517, 18.497], [7.413, 5.475, 20.22], [9.102, 9.355, 22.114], [3.879, 9.407, 18.703], [2.114, 6.885, 19.807], [3.854, 9.029, 23.928], [3.89, 5.515, 20.249], [8.911, 5.666, 18.075], [5.571, 0.254, 18.238], [2.099, 1.382, 21.914], [0.362, 4.193, 18.571], [2.09, 5.423, 18.465], [5.629, 2.988, 18.155], [5.602, 4.103, 22.114], [7.308, 0.224, 20.208], [9.103, 4.107, 22.117], [5.619, 6.874, 19.792], [3.871, 0.231, 20.261], [3.852, 1.336, 23.868], [0.352, 6.588, 23.878], [3.854, 10.468, 22.397], [0.334, 8.026, 19.977], [7.353, 6.587, 23.873], [2.104, 4.107, 22.112], [0.186, 5.494, 20.195], [0.415, 0.237, 20.238], [3.868, 8.017, 20.147], [5.592, 1.619, 19.756], [0.355, 3.777, 23.927], [7.394, 8.038, 19.95], [5.602, 7.883, 23.504], [0.352, 10.47, 22.398], [7.283, 4.135, 18.584], [7.351, 3.777, 23.929], [3.831, 2.766, 19.936], [0.352, 9.031, 23.927], [9.1, 1.383, 21.917], [1.993, 2.008, 15.173], [3.908, 4.279, 18.527], [7.309, 2.731, 20.059], [9.135, 0.27, 18.364], [9.115, 1.626, 19.823], [9.093, 6.902, 19.804], [9.102, 7.883, 23.504], [9.104, 6.634, 21.92], [3.854, 6.587, 23.876], [5.602, 2.631, 23.503], [5.6, 1.382, 21.917], [0.352, 1.337, 23.87], [2.122, 1.599, 19.784], [7.351, 9.028, 23.928], [9.146, 8.239, 18.129], [5.6, 6.63, 21.92], [7.732, 9.432, 16.32], [9.103, 2.632, 23.503], [2.102, 7.884, 23.507], [9.504, 6.942, 15.631], [0.431, 2.753, 20.028], [0.353, 5.222, 22.404], [5.604, 9.353, 22.112], [3.854, 5.221, 22.402], [7.353, 1.336, 23.874], [0.479, 9.513, 18.55], [7.353, 5.219, 22.402], [2.101, 6.634, 21.923], [2.103, 2.632, 23.5], [7.354, 10.47, 22.4], [3.852, 3.778, 23.927], [6.279, -0.018, 14.575], [6.082, 7.215, 14.483], [0.204, 9.48, 16.4], [5.017, 8.508, 14.682], [2.031, 3.296, 16.271], [7.719, 4.186, 16.349], [9.241, 8.556, 16.344], [8.339, 5.803, 16.33], [0.465, 4.1, 16.477], [2.045, 2.895, 18.103], [5.612, 5.479, 18.336], [9.399, 1.993, 15.935], [2.088, 2.933, 11.682], [9.666, 7.081, 12.748], [2.328, 10.145, 15.124], [5.48, 3.256, 15.329], [3.524, 4.214, 16.454], [9.17, 4.364, 12.97]]}, "run_times": ["melt and quench of 2 cells with the learned potential PET-MAD, 64 runs (162 atoms): 2,270 to 5,699 s each on 4 vCPUs (AMD EPYC, Intel Xeon).", "r²SCAN relaxation, 128 runs (162 atoms): 89 to 699 s each on 16 vCPUs (AMD EPYC, Intel Xeon).", "HSE06 single point, 4 runs (162 atoms): 408 to 1,136 s each on 16 vCPUs (AMD EPYC, Intel Xeon)."]}